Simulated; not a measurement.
{"formula": "ZnBeGe2N4", "space_group": "I-4", "property": "point defect", "of": {"defect": "Li on Be's site"}, "method": {"name": "r²SCAN supercell at one k-point, searched from several starting structures in PBEsol, corrected for its size, and set against HSE06's band edges", "program": "VASP 6.6.1, with our DFT code for the band edges and the permittivity, and pydefect 0.10.1 for the correction", "known_error": "Twenty-four acceptors' levels were 0.26 eV from measured ones on average, and mostly too deep, and localised holes were up to 0.8 eV too deep; formation energies were 0.5 eV off for Schottky and Frenkel pairs, nearly all in halides, and a like calculation of neutral oxygen vacancies was 0.8 eV off."}, "notes": ["Charges from +1 to −1 were calculated, in a supercell of 80 atoms whose images lie 9.7 Å apart. There, at one mean-value k-point, away from Γ, VASP relaxed eight defect structures with PBEsol, and then, with r²SCAN, the best at each charge that the defect held. A relaxation stops, often at its first step in the second functional, once it is predicted to gain under 4 meV more in the first or 8 meV in the second, and that gain is counted. One that runs out of steps may have up to 50 meV left. The size correction (after Kumagai and Oba) uses a static permittivity of 9.7 to 9.8 by axis.", "The remaining notes are on the crystal's structure and ground state.", "The gap in r²SCAN is typically 20 to 30% too narrow, by our tests."], "caution": "Some of these results are doubtful; see the notes after them.", "structure": {"cell": {"a": 4.352, "c": 8.648}, "sites": [["Zn", "2a", 0, 0, 0], ["Be", "2c", 0, 0.5, 0.25], ["Ge", "2b", 0, 0, 0.5], ["Ge", "2d", 0, 0.5, 0.75], ["N", "8g", 0.2286, 0.2429, 0.3658]], "relaxed_in": "r²SCAN", "starting_structure": "a calculated one from the Open Quantum Materials Database"}, "values": {"host_band_gap_eV": 3.83, "stable_charges": [0, -1], "further_charges_may_be_stable": true, "transition_levels": [{"charges": "0/-1", "above_valence_band_eV": 0.64, "below_conduction_band_eV": 3.18}], "formation_energy_with_fermi_level_at_valence_band_top_eV": {"0": 2.3, "-1": 2.95}, "formation_energy_with_fermi_level_in_mid_gap_eV": 1.03, "growth_for_these_energies": {"chemical_potentials_from_elements_at_0_K_eV": {"Li": -0.93, "Be": -1.71}, "in_equilibrium_with": ["the phases into which the crystal would decompose, in its place", "elemental Ge", "elemental Zn", "solid BeGeN₂ from the Materials Project", "solid ZnGeN₂ from the Materials Project", "solid LiZn₁₃ from the Materials Project"]}, "unpaired_electrons": {"0": 1, "-1": 0}}, "ground_state": {"method": "r²SCAN", "program": "our DFT code", "energy_above_hull_meV_per_atom": 38, "magnetic_order": "none"}, "notes_on_the_results": {"notes": ["Aligned by the mean electrostatic potential, HSE06's valence-band top lies 0.63 eV below r²SCAN's, and its conduction-band bottom 0.23 eV above r²SCAN's, whose gap is 2.96 eV with the supercell's settings. Unless it is said below, a deep level stays put while those edges move, so its depth changes by that edge's shift.", "At the level (0/−1) the hole is localised on and around one N (one with 2 Ge, 1 Li and 1 Zn neighbours), though it is at the point of spreading. Its energy is taken from the orbital that it empties, in the distorted cell with that orbital filled, since r²SCAN would spread it out, and moves with the valence-band top from r²SCAN to HSE06. In our tests holes that spread this far over their neighbours came out 0.2 to 0.3 eV too deep in a cell of the usual size. It isn't known whether the defect can turn positive, since no starting structure put a second hole into the first one's distortion.", "At a charge of −1, it has 4 N at 1.97 Å, where Be had 4 N at 1.80 Å. At a charge of 0 the defect has the localised hole. 27% of its orbital is on one N, with 12% on another N and 9% on one Zn nearby. The first N's 2 bonds to Ge, of 1.83 Å, lengthen by 0.03 Å, its bond to Zn, of 1.95 Å, shortens by 0.02 Å, and its bond to Li, of 1.97 Å, lengthens by 0.11 Å.", "By these energies the crystal can't form from N₂ at 1000 K and 1 bar (−1.03 eV for N), so, of the growths that its competing phases allow, the one that needs the least of that gas is taken, whether or not it is the best. These energies put the crystal 38 meV per atom above its competing phases of other formulas, so it is taken as level with them, which narrows the chemical potentials' range or fixes them.", "The following capture's numbers are only for information, and aren't settled, since the carrier is loosely trapped, and in GaN such a one's emission came out 0.8 eV too low. At a charge of 0 the defect can capture an electron from the conduction-band bottom, which frees 3.18 eV. The atoms then move, by 0.7 amu^½ Å in mass-weighted distance, and give 0.30 eV to phonons, so the emission peaks at 2.88 eV. Of that relaxation, 0.16 eV is the correction for the cell's size, mostly for the ions' polarisation beyond it. The motion and its forces are only those within the cell. By the forces that set off that motion, the phonons' mean energy is 73 meV, and so the Huang–Rhys factor is 4.2. That makes the band 0.35 eV wide at half its height in the cold, and 0.37 eV at 300 K. The two states' parabolas cross 6.8 eV up, which is the classical barrier to capture without light. Any error in HSE06's gap passes into these energies.", "With the Fermi level less than 0.88 eV below the conduction-band bottom its energy is below zero, so it would form until it had pushed the Fermi level back.", "Only the nearest neighbours are listed, so longer bonds may be left out. HSE06 often makes so wide a gap too narrow, by a few tenths of an eV or, in the widest, by over 2 eV, so levels may lie further from one edge or both than is given, and one just inside the true gap may be missed. The edges' error also passes into the formation energies of charged states, and of those with a shallow or localised carrier."]}, "run_times": {"this_property": ["Our DFT code, r²SCAN single point (8 atoms, 128 k-points): 4 s on 4 vCPUs (AMD EPYC 9R45).", "Our DFT code, HSE06 single point (8 atoms, 128 k-points): 15 s on 16 vCPUs (AMD EPYC).", "Our DFT code, r²SCAN single point with band energies (8 atoms, 245 k-points, bands at 4 k-points): 8 s on 4 vCPUs (AMD EPYC).", "Our DFT code, r²SCAN DFPT Γ-point phonons, permittivity and Born charges with their ground state (8 atoms, 6×6×6 k-mesh, further k-points of its own for the field's response): 18 s on 16 vCPUs (AMD EPYC).", "pydefect, finite-size charge corrections, 11 runs: 2 to 4 s each on 4 vCPUs (AMD EPYC), summing to 24 s.", "Its runs, timed or not, include those on the perfect crystal, and any on an element, but not those behind its hull of competing phases."]}}